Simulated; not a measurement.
{"formula": "Rb2ZrF6", "space_group": "P-3m1", "property": "the optical frequencies, with the atoms that move in each", "method": {"name": "lattice dynamics at Γ, starting from the crystal as relaxed in PBE", "program": "our DFT code", "run_in": "PBE", "as_run": ["Our DFT code calculated the vibrations at Γ by perturbation theory in PBE, for the relaxed crystal."], "in_general": "The harmonic frequencies at the zone centre of the primitive cell are calculated in the ground state's own method and magnetic order, for a metal or an insulator. They leave out the longitudinal shift, anharmonicity and the rest of the zone, so they can't show that a crystal is stable. Against 15 or more crystals' measurements, r²SCAN's and HSE06's highest frequency was typically 2 or 3% off, more if soft. Our DFT code gives the force constants, or VASP the forces on displaced atoms, from which our own scripts take them. The scripts impose the crystal's symmetry and the acoustic sum rule, and find the modes."}, "notes": ["Our DFT code calculated the vibrations at Γ by perturbation theory in PBE, for the relaxed crystal."], "caution": "Some of these results are doubtful; see the notes after them.", "structure": {"cell": {"a": 6.26, "c": 4.953}, "sites": [["Rb", "2d", "1/3", "2/3", 0.3134], ["Zr", "1a", 0, 0, 0], ["F", "6i", 0.1563, 0.8437, 0.7745]], "relaxed_in": "PBE", "starting_structure": "a measured one from the Crystallography Open Database"}, "values": {"lowest_optical_vibration_at_Γ_in_cm⁻¹": -24, "highest_vibration_at_Γ_without_the_longitudinal_shift_in_cm⁻¹": 552}, "notes_on_the_results": {"notes": ["Optical vibrations at Γ in cm⁻¹, each with the element that has the largest share of its kinetic energy: 24i (100% F), 56 (100% Rb), 59 (54% Rb), 60 (×2, 100% F), 66 (×2, 53% Rb), 71 (×2, 99% Rb), 131 (×2, 100% F), 133 (100% F), 170 (64% F), 210 (×2, 66% F), 223 (×2, 99% F), 239 (100% F), 438 (×2, 100% F), 466 (75% F), 474 (×2, 69% F), 552 (100% F). In a polar crystal these are the transverse frequencies.", "The lowest frequency is too near zero to tell whether the crystal would distort, since for such a vibration a real one under 29 cm⁻¹ can't be told from an imaginary one.", "With an imaginary vibration, no element's frequency in step with its copies is given, nor the root mean square of all."], "on_the_method": {"caveats": ["The lowest frequency is too near zero to tell whether the crystal would distort, since for such a vibration a real one under 29 cm⁻¹ can't be told from an imaginary one."]}}, "run_times": {"this_calculation": ["Our DFT code, PBE DFPT Γ-point phonons with their ground state (9 atoms, 80 k-points): 36 s on 4 vCPUs (AMD EPYC)."]}}